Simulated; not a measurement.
{"formula": "GaAlO3", "space_group": "C2/m", "property": "point defect", "of": {"defect": "interstitial H"}, "method": {"name": "DD-RSH-CAM supercell at one k-point, with the atoms relaxed from where r²SCAN left them after a search in PBEsol, and corrected for its size, with r²SCAN's changes of energy in a larger supercell of 190 atoms", "program": "VASP 6.6.1, with our DFT code for the band gap and the permittivities, and pydefect 0.10.1 for the correction", "known_error": "Hydrogen's levels were 0.13 eV from measured ones on average in eight semiconductors, though in wide gaps it came out deep where a shallow state is also seen; those tests had no larger supercell and no relaxation in the hybrid."}, "notes": ["Charges from +1 to −1 were calculated, in a supercell of 100 atoms whose images lie 10.3 Å apart. There, at one mean-value k-point, away from Γ, VASP relaxed 24 defect structures with PBEsol, and then, with r²SCAN, the best at each charge that the defect held. A relaxation stops, often at its first step in the second functional, once it is predicted to gain under 4 meV more in the first or 8 meV in the second, and that gain is counted. One that runs out of steps may have up to 50 meV left. The size correction (after Kumagai and Oba) uses a static permittivity of 8.4 to 11.1 by axis.", "Only its likeliest places were calculated, so a lower one may have been missed. Only the nearest neighbours are listed, so longer bonds may be left out.", "In our tests on nine oxides of Zn, Cd or main-group metals, DD-RSH-CAM's gap was always wider than the measured one, by 0.7 eV on average. So this gap may be too wide, and levels may lie nearer one edge or both than is given.", "The remaining notes are on the crystal's structure and ground state.", "The gap in r²SCAN is typically 20 to 30% too narrow, by our tests."], "caution": "Some of these results are doubtful; see the notes after them.", "structure": {"cell": {"a": 12.003, "b": 2.954, "c": 5.724, "beta": 104.26}, "sites": [["Ga", "4i", 0.0915, 0, 0.2969], ["Al", "4i", 0.3399, 0, 0.1816], ["O", "4i", 0.1651, 0, 0.6174], ["O", "4i", 0.1751, 0, 0.0611], ["O", "4i", 0.4988, 0, 0.2409]], "relaxed_in": "r²SCAN", "starting_structure": "an ordered model of a disordered alloy, made by putting other elements into a structure from the Materials Project or the Crystallography Open Database and relaxing it with the learned potential PET-OMat"}, "values": {"host_band_gap_eV": 7.01, "stable_charges": null, "transition_levels": [{"charges": "+1/-1", "above_valence_band_eV": null, "below_conduction_band_eV": null}]}, "ground_state": {"method": "r²SCAN", "program": "our DFT code", "energy_above_hull_meV_per_atom": 2, "magnetic_order": "none"}, "notes_on_the_results": {"notes": ["VASP then relaxed the perfect cell and two of the defect's structures in DD-RSH-CAM, on the same lattice. The perfect cell's atoms moved by up to 0.04 Å, which gained 0.17 eV, and the defect's structures were given the same moves beforehand. The valence-band top is the perfect cell's highest level, moved by r²SCAN's step from its k-point to the true top. The gap of 7.01 eV is DD-RSH-CAM's by our DFT code on r²SCAN's structure, plus the 0.06 eV by which relaxing widened it at the cell's k-point. DD-RSH-CAM's share of exact exchange falls from 100% at short range to 30% at long range, which is the inverse of the crystal's electronic permittivity, and is half way between at 0.3 Å.", "With r²SCAN, VASP also relaxed the states that are stable or nearly so in a larger supercell, of 190 atoms whose images lie 13.1 Å apart, and corrected them likewise. That changed their energies by −0.02 eV at +1 and +0.01 eV at −1. DD-RSH-CAM wasn't run in that cell, and its energies at those charges are given the same changes.", "As the Fermi level rises through the gap, the defect's charge seems to go from +1 to −1. (+1/−1) isn't settled: at a charge of 0, the search for a trapped electron found only one that has at most a quarter of its orbital on any one atom, and whose depth this method can't give. Such a carrier can still be a small polaron that one atom shares with its neighbours. By r²SCAN or r²SCAN+rVV10, with the self-interaction taken out, most that we examined had over two thirds of their orbital on seven atoms. Whatever that state's energy, the charges +1 and −1 cross 5.60 eV above the valence-band top and 1.41 eV below the conduction-band bottom, so the donor level is at least that deep. The charge of −1 may not be stable at all, since the state at a charge of 0 may lie lower.", "Counting from the valence-band top, the study from r²SCAN's energies, in HSE06's gap of 5.1 eV, has (+1/−1) unsettled at 4.22 eV.", "At a charge of +1, it has 2 O at 1.09 to 1.30 Å. At a charge of −1, it has 2 Ga at 1.65 Å.", "The defect's own relaxation in DD-RSH-CAM gained 0.01 eV at +1 and 0.03 eV at −1.", "From H₂ gas at 1000 K and 1 bar, whatever else that would form, H⁺ costs −3.38 eV with the Fermi level at the valence-band top."]}, "run_times": {"this_property": ["Our DFT code, r²SCAN DFPT permittivity and Born charges with their ground state (10 atoms, 96 k-points, further k-points of its own for the field's response): 9 s on 16 vCPUs (AMD EPYC).", "Our DFT code, RPA@r²SCAN dielectric matrix at one q-point with its ground state (10 atoms, 6 k-points, 883 empty bands, 150 eV screening cutoff): 12 s on 4 vCPUs (AMD EPYC).", "Our DFT code, DD-RSH-CAM single point (10 atoms, 80 k-points): 31 s on 16 vCPUs (AMD EPYC).", "Our DFT code, DD-RSH-CAM's screened stand-in single point with band energies (10 atoms, 80 k-points, bands at 3 k-points): 37 s on 16 vCPUs (AMD EPYC).", "Our DFT code, r²SCAN single point (10 atoms, 96 k-points): 6 s on 4 vCPUs (AMD EPYC).", "Our DFT code, HSE06 single point with band energies (10 atoms, 80 k-points, bands at 3 k-points): 32 s on 16 vCPUs (AMD EPYC).", "Our DFT code, r²SCAN single point with band energies (10 atoms, 200 k-points, bands at 4 k-points): 9 s on 4 vCPUs (AMD EPYC).", "Our DFT code, r²SCAN DFPT Γ-point phonons, permittivity and Born charges with their ground state (10 atoms, 96 k-points, further k-points of its own for the field's response): 14 s on 16 vCPUs (AMD EPYC).", "pydefect, finite-size charge corrections, 30 runs: 1 to 5 s each on 4 vCPUs, summing to 79 s.", "Its runs, timed or not, include those on the perfect crystal, and the semilocal search for the defect's structures."]}}